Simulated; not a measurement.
{"formula": "Zr3Ru2RhGa3", "space_group": "P-62m", "property": "optical response and colour of a metal", "method": {"name": "r²SCAN", "program": "dft", "known_error": "In our tests on 21 metals, its reflectance near 633 nm missed the measured one by 4 percentage points in the median, but by 19 to 28 in copper, TiN and AuAl₂, and in an earlier test by 38 in VN."}, "notes": ["The spectrum is that of independent particles, without local fields or spin–orbit coupling. The free electrons' damping isn't calculated, but taken as 0.1 eV. The transitions between bands are smeared by 0.1 eV, and their lifetimes, which would smooth peaks and dips, are left out.", "A reflectance is a flat surface's at normal incidence, and the colour is that of its mirror reflection in daylight. They and ε are means over polarisations. The film is free-standing and has that mean ε, and the sunlight is AM1.5G. The sphere is far smaller than the wavelength, and a value for a range is a mean over photon energy. The dip is the lowest clear local minimum from 390 to 750 nm, and its place is only rough.", "The lowest plasmon is taken as the first energy at which ε₁ rises through zero with an ε₂ under 2, or under 5 if that zero is sharp. The strongest peak of energy loss can lie far higher. Over 8 eV ε₁ often grazes zero, so the plasmon can be many eV wide, and another zero could have counted. Its energy hasn't been tested against measurement."], "values": {"unscreened_plasma_energy_of_free_electrons_eV": 3.31, "least_unscreened_plasma_energy_over_polarisations_eV": 2.83, "polarisation_of_plasmon_and_onset": "along c", "lowest_plasmon_eV": 16.75, "interband_onset_eV": null, "reflectance_percent": {"450 nm": 55, "550 nm": 50, "633 nm": 47, "650 nm": 46}, "permittivity_at_633_nm": {"ε1": 12, "ε2": 18}, "dip_in_reflectance": {"wavelength_nm": 690, "reflectance_percent": 44}, "interband_ε2": {"0.5 eV": 72, "0.75 eV": 40, "1 eV": 36, "1.25 eV": 21, "1.5 eV": 20, "2 eV": 19, "3 eV": 18, "5 eV": 13}, "colour_CIELAB": {"L*": 76, "a*": -3, "b*": -4, "C*": 5}, "sunlight_absorbed_by_an_opaque_piece_percent": 45, "daylight_through_a_10_nm_film_percent": 19, "width_of_hyperbolic_range_eV": 0.0, "absorption_of_a_small_sphere_in_water_um2_per_um3": {"400 to 700 nm": 10, "700 to 1350 nm": 6.0}, "mean_interband_ε2_from_800_to_2500_nm": 34}, "structure": {"cell": {"a": 7.234, "c": 3.346}, "sites": [["Zr", "3f", 0.3998, 0, 0], ["Ru", "2d", "1/3", "2/3", 0.5], ["Rh", "1a", 0, 0, 0], ["Ga", "3g", 0.7315, 0, 0.5]], "relaxed_in": "r²SCAN", "starting_structure": "a calculated one from the Open Quantum Materials Database"}, "ground_state": {"method": "r²SCAN", "program": "dft", "energy_above_hull_meV_per_atom": 41, "magnetic_order": "none"}, "notes_on_the_results": {"notes": ["The free electrons' plasma energy is 3.31 eV (2.8 across c and 4.1 along c). The plasmon is given for light polarised along c, where the crystal conducts best. That polarisation's ε₁ first rises through zero at 1.49 eV, but with an ε₂ of 14 that is too damped to count as a plasmon. The lowest zero that is sharp, or has little loss, is the plasmon at 16.75 eV.", "Up to 8 eV, the mean ε₂ of the transitions between bands has a local peak of 27 at 2.5 eV. For light polarised along c, the ε₂ of the transitions between bands is already over 1 at 0.3 eV, the lowest energy that is looked at, so no onset is given. A clear window, in which it stays under 1 just above the plasmon, is looked for only where the plasmon lies under 5 eV.", "Between 0.5 and 5 eV, a small sphere of it in water absorbs with its most prominent peak at 1.64 eV, where its cross-section for each volume is 8.6 μm² per μm³ and ε is 4.3 + 17i for the polarisation that absorbs most. By 5 eV that cross-section has risen further, to 41. The sphere's plasmon needs ε₁ near −3.5 and a small ε₂.", "From 1.19 eV to 1.49 eV, ε₁ is negative for one polarisation and positive for another, and that is the widest of several such stretches. But to count as hyperbolic it has to be larger in size than ε₂ in both, and no such range is 0.05 eV wide. Within that stretch it comes nearest at 1.39 eV, where ε is 7.3 + 22i across c and −5.4 + 15i along c."]}, "run_times": {"this_property": ["r²SCAN single point with independent-particle optics (9 atoms, 468 k-points, 139 bands, k·p interpolation between the k-points): 87 s on 4 vCPUs (AMD EPYC)."]}}